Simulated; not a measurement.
{"formula": "Ca2Ag", "space_group": "C2/m", "property": "optical response and colour of a metal", "method": {"name": "r²SCAN", "program": "dft", "known_error": "In our tests on 21 metals, its reflectance near 633 nm missed the measured one by 4 percentage points in the median, but by 19 to 28 in copper, TiN and AuAl₂, and in an earlier test by 38 in VN."}, "notes": ["The spectrum is that of independent particles, without local fields or spin–orbit coupling. The free electrons' damping isn't calculated, but taken as 0.1 eV. The transitions between bands are smeared by 0.1 eV, and their lifetimes, which would smooth peaks and dips, are left out.", "A reflectance is a flat surface's at normal incidence, and the colour is that of its mirror reflection in daylight. They and ε are means over polarisations. The film is free-standing and has that mean ε, and the sunlight is AM1.5G. The sphere is far smaller than the wavelength, and a value for a range is a mean over photon energy.", "r²SCAN puts the filled d bands of Ag too high, so any transitions from them begin too low, in a true metal by some tenths of an eV.", "The lowest plasmon is taken as the first energy at which ε₁ rises through zero with an ε₂ under 2, or under 5 if that zero is sharp. The strongest peak of energy loss can lie far higher."], "values": {"unscreened_plasma_energy_of_free_electrons_eV": 4.06, "least_unscreened_plasma_energy_over_polarisations_eV": 3.7, "polarisation_of_plasmon_and_onset": "in the direction in which the crystal conducts best", "lowest_plasmon_eV": 4.06, "interband_onset_eV": null, "width_of_clear_window_above_plasmon_eV": 0.0, "reflectance_percent": {"450 nm": 66, "550 nm": 71, "633 nm": 77, "650 nm": 78}, "permittivity_at_633_nm": {"ε1": -9.6, "ε2": 5.0}, "interband_ε2": {"0.5 eV": 80, "0.75 eV": 49, "1 eV": 26, "1.25 eV": 13, "1.5 eV": 9.8, "2 eV": 4.6, "3 eV": 2.1, "5 eV": 2.6}, "plasmonic_quality_−ε1/ε2_at_633_nm": 1.9, "colour_CIELAB": {"L*": 88, "a*": 2, "b*": 5, "C*": 6}, "sunlight_absorbed_by_an_opaque_piece_percent": 24, "daylight_through_a_10_nm_film_percent": 57, "width_of_hyperbolic_range_eV": 0.0, "absorption_of_a_small_sphere_in_water_um2_per_um3": {"400 to 700 nm": 66, "700 to 1350 nm": 4.2}, "mean_interband_ε2_from_800_to_2500_nm": 33}, "structure": {"cell": {"a": 12.959, "b": 4.113, "c": 8.818, "beta": 125.15}, "sites": [["Ca", "4i", 0.084, 0, 0.3746], ["Ca", "4i", 0.3292, 0, 0.921], ["Ag", "4i", 0.3788, 0, 0.3256]], "relaxed_in": "r²SCAN", "starting_structure": "a calculated one from the Alexandria database"}, "ground_state": {"method": "r²SCAN", "program": "dft", "energy_above_hull_meV_per_atom": 18, "magnetic_order": "none"}, "notes_on_the_results": {"notes": ["The free electrons' plasma energy is 4.06 eV (4.7 perpendicular to the bc plane, 3.7 along b and 3.7 along c). The plasmon is given for light polarised in the direction in which the crystal conducts best. With the transitions between bands, the lowest plasmon lies at 4.06 eV, where that polarisation's ε₁ rises through zero and ε₂, with the free electrons' part, is 1.7.", "Up to 8 eV, the mean ε₂ of the transitions between bands has a local peak of 3.7 at 5.6 eV. For light polarised in the direction in which the crystal conducts best, the ε₂ of the transitions between bands is already over 1 at 0.3 eV, the lowest energy that is looked at, so no onset is given. It is over 1 at the plasmon, so no clear window, in which it would stay under 1, opens there.", "At 633 nm, depending on the polarisation, the reflectance runs from 75 to 79%, a contrast of 4 points.", "Between 0.5 and 5 eV, a small sphere of it in water absorbs with its most prominent peak at 3.04 eV, where its cross-section for each volume is 139 μm² per μm³ and ε is −2.8 + 1.8i for the polarisation that absorbs most. The sphere's plasmon needs ε₁ near −3.5 and a small ε₂.", "From 3.95 eV to 4.19 eV, ε₁ is negative for one polarisation and positive for another, and that is the widest of several such stretches. But to count as hyperbolic it has to be larger in size than ε₂ in both, and no such range is 0.05 eV wide. Within that stretch it comes nearest at 4.07 eV, where ε is −0.38 + 1.4i nearly perpendicular to the ab plane and 0.44 + 1.7i at 7° from a.", "The remaining notes are on the crystal's structure and ground state.", "Another structure of this formula, one from Alexandria in space group Pnma, lies 7 meV per atom below the crystal."]}, "run_times": {"this_property": ["r²SCAN single point with independent-particle optics (6 atoms, 300 k-points, 112 bands, k·p interpolation between the k-points): 1.9 min on 4 vCPUs (Intel Xeon)."]}}